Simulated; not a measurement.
{"formula": "Sc6Mg2N", "space_group": "Fm-3m", "property": "plasma frequency and Fermi velocity", "method": {"name": "r²SCAN", "program": "The DFT code and BoltzTraP2 26.3.1", "known_error": "In our tests on 28 metals, its plasma frequencies missed the measured ones by 13% in the median and were mostly too high, most of all in the magnets Fe and FeSn, at 1.7 and 2.6 times the measured."}, "notes": ["BoltzTraP2 interpolated the bands from 47 irreducible k-points. The sums over the Fermi surface are at 300 K, without spin–orbit coupling. The plasma frequency is Drude's, unscreened. All electrons are taken to have one mean free path λ, which isn't calculated. Correlations that make electrons heavier are left out."], "values": {"plasma_frequency_eV": 1.81, "rms_fermi_velocity_1e5_m_per_s": 2.0, "resistivity_times_mean_free_path_1e-16_ohm_m2": 31.6}, "structure": {"cell": {"a": 9.136}, "sites": [["Sc", "24e", 0.2423, 0, 0], ["Mg", "8c", 0.25, 0.25, 0.25], ["N", "4a", 0, 0, 0]], "relaxed_in": "r²SCAN", "starting_structure": "a calculated one from the Alexandria database"}, "ground_state": {"method": "r²SCAN", "program": "dft", "energy_above_hull_meV_per_atom": 33, "magnetic_order": "none"}, "notes_on_the_results": {"notes": ["On their own k-mesh, these sums have 0.66 states per eV and atom at the Fermi level."]}, "run_times": {"this_property": ["r²SCAN single point with band energies, 2 runs (9 atoms, 6×6×6 k-mesh): 9 s (bands at 20 k-points) and 11 s (bands at 47 k-points) on 4 vCPUs (AMD EPYC).", "r²SCAN single point with band energies (9 atoms, 6×6×6 k-mesh, bands at 320 k-points): 13 s on 16 vCPUs (AMD EPYC).", "BoltzTraP2, band interpolation and Boltzmann transport, 2 runs (9 atoms, 9 bands): 4 s (20 irreducible k-points) and 4 s (47 irreducible k-points) on 4 vCPUs (AMD EPYC).", "Together these used 5.3 vCPU-minutes."]}}